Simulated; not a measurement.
{"subject": "GaP with C on 1.56% of the Ga sites (3.9×10²⁰ cm⁻³)", "series": ["Dopants on 1.56% of the Ga sites of GaP (3.9×10²⁰ cm⁻³)", "C on Ga in GaP"], "host": {"name": "GaP", "space_group": "F-43m", "conventional_vectors_ang": {"a": [5.452, 0.0, 0.0], "b": [0.0, 5.452, 0.0], "c": [0.0, 0.0, 5.452]}, "about": "Its lattice was relaxed beforehand in our DFT code, with r²SCAN.", "conduction_edge_at": "0.86 of the way from Γ to X", "valence_edge_at": "Γ"}, "cell": {"about": "One neutral dopant in a periodic cell with the undoped lattice, so the dopants form an ordered array, all of them substitutional, with no pairs, clusters or compensating defects. It doesn't show whether so much can be dissolved, or how much of it would be active in a real sample. In particular, one neutral dopant can't form a negative DX centre by taking another's electron.", "formula": "Ga63P64C", "nearest_dopants_apart_ang": 15.4, "vectors_ang": [[0.0, 10.904, 10.904], [10.904, 0.0, 10.904], [10.904, 10.904, 0.0]]}, "structure": {"method": "r²SCAN in VASP 6.6.1 (our patched build), on a k-mesh of 3×3×3, through Γ, with our own optimiser. PBEsol first relaxed 6 starts with no symmetry in a cell of 64 atoms: the dopant on its site, with its neighbours moved out or in, with a bond broken in either of two ways, and shaken. r²SCAN then relaxed the lowest few there, each with the symmetry that it nearly had, and the best once more with no symmetry and a bond stretched. The lowest, and up to three others that might be lower at this concentration, were then relaxed in this cell. A form with less symmetry is taken only if it's lower by about 0.03 eV. In r²SCAN, a dopant whose valence differs from the replaced atom's began with a moment, and unless one is given lost it, or was lower without it. A hybrid's own relaxation, which wasn't run, might trap a carrier that this leaves free.", "site": "Ga site, beside 4 P", "point_group": "-43m", "keeps_the_site's_symmetry": true, "dopant's_move_ang": 0.0, "bonds_ang": ["P 2.034", "P 2.034", "P 2.034", "P 2.034"], "the_replaced_atom's_bonds_ang": ["P 2.361", "P 2.361", "P 2.361", "P 2.361"], "atoms_near_the_dopant_ang": ["C 0.000 0.000 0.000", "P -1.174 -1.174 1.174", "P 1.174 1.174 1.174", "P -1.174 1.174 -1.174", "P 1.174 -1.174 -1.174", "Ga 2.664 2.664 -0.013", "Ga -2.664 -2.664 -0.013", "Ga 2.664 -0.013 2.664", "Ga 0.013 -2.664 2.664", "Ga -2.664 -0.013 -2.664", "Ga 0.013 2.664 -2.664", "Ga -0.013 2.664 2.664", "Ga -2.664 0.013 2.664", "Ga -2.664 2.664 0.013", "Ga -0.013 -2.664 -2.664", "Ga 2.664 0.013 -2.664", "Ga 2.664 -2.664 0.013"]}, "lattice_strain": {"method": "r²SCAN in VASP 6.6.1 (our patched build): the doped cell's stress, less the undoped cell's and corrected for the plane waves' cutoff and the forces left on its atoms, over the host's stiffness. This is the strain that would free the cell, to first order, averaged over the dopant's orientations. It includes the free carriers' own effect. The bands below are at the undoped lattice, and the gap's further change is the undoped host's under this strain, in r²SCAN.", "known_error": "Against measured lattices, for 17 dopants in Si, Ge, diamond, GaAs, GaSb and two oxides, the median error in the strain over the dopants' density was 0.25 Å³, or 9%, with every sign right, which passed our check. In those oxides, Nb's in SrTiO₃ was 1% too large, and Sn's in In₂O₃ 37% too small. It has no layered host.", "mean_linear_strain_percent": -0.271, "linear_strain_over_the_dopants'_density_ang3": -7.04, "gap's_further_change_eV": -0.014}, "bands": {"method": "Each method is a self-consistent run in VASP 6.6.1 (our patched build) on the structure above, with a Gaussian smearing of 0.08 eV and no spin–orbit coupling. Our own script unfolds its orbitals by projecting them on the host's Bloch states. A doped cell's band edge is where most of the weight of the host's edge state has gone, so the dopant's own states may lie in the gap beyond it. Where the dopant splits degenerate states, an edge or valley is the mean of those that fold onto one k-point of the cell. Changes are from the same cell with no dopant, and an edge's own shift is against the mean potential at the cores of the host's atoms beyond the dopant's neighbours. A share on an atom is that of the weight within all the atoms' spheres. Carriers count as free where over half of their orbital (or 35%, if that gives a whole number of them) lies on the host's few states nearest the edge, or nearly all on its nearest dozen, and the edge itself holds some. Two filled orbitals that share one such state evenly count as one. The plane waves reach 430 eV, with the PAW files C_GW, Ga_d_GW and P_GW. Levels are from the doped cell's valence edge, and their ranges are over the k-points that were run. The dopant's own are the states with over a quarter of their weight on it, within the energies that were looked at.", "known_error": "Which of a dopant's carriers are bound, and its own levels, weren't checked against measurements, and one dopant in a cell can't be a mixture of charge states. Mo on 6.25% of In₂O₃'s In sites has no free electrons here in HSE06, though measured Mo-doped films have 2 to 5×10²⁰ cm⁻³. In our tests on F in ZnO and Al in Si, a cutoff of 620 eV with finer grids moved the meta-GGAs' change of gap, Fermi level and mass by at most 1%. For Al in 54 atoms of Si, a finer k-mesh moved HSE06's by 3%, 1% and under 1%. The array's shape matters. For 147 dopants in two shapes of cell, scaled to one concentration, r²SCAN's change of gap differed by a median of 0.012 eV (28% of it), and for one in ten by over 0.04 eV, or more than its own size. ", "r²SCAN, a meta-GGA": {"k_mesh": "3×3×3, through Γ", "spin": "It was started with a moment, and lost it.", "outcome": "It gives no free carriers to the host's bands. The Fermi level lies in a partly filled band of the dopant's own making.", "undoped_gap_eV": 1.851, "gap_change_eV": -0.035, "conduction_edge": {"shift_eV": -0.047, "weight_kept_percent": 66, "on_the_dopant_percent": 4.4, "split_between": [{"shift_eV": -0.047, "weight_percent": 66}, {"shift_eV": 0.113, "weight_percent": 23}]}, "valence_edge": {"shift_eV": -0.012, "weight_kept_percent": 98, "on_the_dopant_percent": 0.2}, "next_valleys": [{"band": "conduction", "at": "L", "from_the_edge_when_undoped_eV": 0.184, "change_eV": 0.052}, {"band": "conduction", "at": "Γ", "from_the_edge_when_undoped_eV": 0.486, "change_eV": 0.042}], "impurity_bands_in_the_gap": [{"mean_eV": 1.36, "range_eV": [0.98, 1.47], "filled_percent": 50, "on_the_dopant_percent": 18, "on_its_neighbours_percent": 31, "can_hold_electrons": 2}], "energies_looked_at_eV": [-1.2, 3.7], "notes": ["It may also have a state with a moment, as another method does. Their energies weren't compared."]}, "TASK, a meta-GGA made for band gaps": {"k_mesh": "3×3×3, through Γ", "spin": "It was started with a moment, and the array's moments are all parallel. An edge's level is the two spins' mean.", "outcome": "It gives no free carriers to the host's bands. The Fermi level lies in a partly filled band of the dopant's own making.", "undoped_gap_eV": 2.368, "gap_change_eV": -0.064, "conduction_edge": {"shift_eV": -0.071, "weight_kept_percent": 50, "on_the_dopant_percent": 5.6, "split_in_the_majority_spin_between": [{"shift_eV": -0.086, "weight_percent": 49}, {"shift_eV": 0.049, "weight_percent": 37}], "minority_spin_over_majority_eV": 0.029}, "valence_edge": {"shift_eV": -0.007, "weight_kept_percent": 98, "on_the_dopant_percent": 0.2, "minority_spin_over_majority_eV": 0.003}, "next_valleys": [{"band": "conduction", "at": "L", "from_the_edge_when_undoped_eV": 0.232, "change_eV": 0.088}, {"band": "conduction", "at": "Γ", "from_the_edge_when_undoped_eV": 0.797, "change_eV": null}], "impurity_bands_in_the_gap": [{"spin": "majority", "mean_eV": 1.59, "range_eV": [1.25, 1.69], "filled_percent": 64, "on_the_dopant_percent": 20, "on_its_neighbours_percent": 35, "can_hold_electrons": 1}, {"spin": "minority", "mean_eV": 1.7, "range_eV": [1.35, 1.8], "filled_percent": 36, "on_the_dopant_percent": 20, "on_its_neighbours_percent": 35, "can_hold_electrons": 1}], "energies_looked_at_eV": [-1.2, 4.2]}, "LAK, a meta-GGA made for gaps and bonding": {"k_mesh": "3×3×3, through Γ", "spin": "It was started with a moment, and the array's moments are all parallel. An edge's level is the two spins' mean.", "outcome": "It gives no free carriers to the host's bands. The Fermi level lies in a partly filled band of the dopant's own making.", "undoped_gap_eV": 2.251, "gap_change_eV": -0.045, "conduction_edge": {"shift_eV": -0.056, "weight_kept_percent": 61, "on_the_dopant_percent": 5.0, "split_in_the_majority_spin_between": [{"shift_eV": -0.061, "weight_percent": 61}, {"shift_eV": 0.09, "weight_percent": 29}], "minority_spin_over_majority_eV": 0.01}, "valence_edge": {"shift_eV": -0.011, "weight_kept_percent": 98, "on_the_dopant_percent": 0.2, "minority_spin_over_majority_eV": 0.001}, "next_valleys": [{"band": "conduction", "at": "L", "from_the_edge_when_undoped_eV": 0.229, "change_eV": 0.054}, {"band": "conduction", "at": "Γ", "from_the_edge_when_undoped_eV": 0.66, "change_eV": null}], "impurity_bands_in_the_gap": [{"spin": "majority", "mean_eV": 1.64, "range_eV": [1.3, 1.74], "filled_percent": 57, "on_the_dopant_percent": 19, "on_its_neighbours_percent": 34, "can_hold_electrons": 1}, {"spin": "minority", "mean_eV": 1.7, "range_eV": [1.35, 1.8], "filled_percent": 43, "on_the_dopant_percent": 19, "on_its_neighbours_percent": 33, "can_hold_electrons": 1}], "energies_looked_at_eV": [-1.2, 4.1]}, "no_result": {"HSE06": "It wasn't run in this cell."}}, "run_times": ["PBEsol relaxation of a doped cell in VASP, 6 runs (64 atoms): 257 to 587 s each on 8 vCPUs (AMD EPYC, Intel Xeon).", "r²SCAN relaxation of a doped cell in VASP, 5 runs (64 to 128 atoms): 1,097 to 10,164 s each on 32 vCPUs (AMD EPYC, Intel Xeon).", "r²SCAN bands of the doped cell in VASP, 2 runs (128 atoms): 2,759 to 3,722 s each on 32 vCPUs (AMD EPYC, Intel Xeon).", "r²SCAN bands of the undoped cell in VASP (128 atoms): 2,488 s on 32 vCPUs (Intel Xeon).", "TASK bands of the doped cell in VASP (128 atoms): 8,442 s on 32 vCPUs (AMD EPYC).", "TASK bands of the undoped cell in VASP (128 atoms): 4,173 s on 32 vCPUs (Intel Xeon).", "LAK bands of the doped cell in VASP (128 atoms): 6,233 s on 32 vCPUs (AMD EPYC).", "LAK bands of the undoped cell in VASP (128 atoms): 1,868 s on 32 vCPUs (AMD EPYC).", "r²SCAN stress of the doped cell in VASP (128 atoms): 11,509 s on 32 vCPUs (Intel Xeon).", "r²SCAN stress of the undoped cell in VASP (128 atoms): 3,200 s on 32 vCPUs (Intel Xeon)."]}